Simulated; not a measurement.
{"material": "amorphous Sb₃₆Te₃₈Se₂₆", "family": "infrared chalcogenide glasses", "design": {"base": "Sb", "second": "Se", "second_percent": 26, "third": "Te", "third_percent": 38, "fourth": null, "fourth_percent": 0}, "nominal_atomic_percent": {"Sb": 36.0, "Se": 26.0, "Te": 38.0}, "method": "One cell of this glass, which learned potentials quenched from the melt and DFT then relaxed. One cell's values scatter about the glass's. The melts were cooled under a load, which was chosen to bring six trial glasses near their measured densities. So fast a quench leaves more disorder than a real glass has, and the composition may really crystallise or unmix. VASP then calculated the cells in r²SCAN+rVV10 at one k-point, without spin. A cell counts as relaxed if no force is over 0.15 eV/Å. A learned potential proposes how the ions follow a strain or a field, and directions in which it slides are pinned. That can leave one cell's modulus a fifth too high. The moduli are Voigt's averages, an upper bound. Neighbours are counted within 0.4 Å of the sum of their covalent radii but not across four-membered rings, and their means are over the atoms. The mean bond length averages each kind of bond's median. The formation energy is from the elements' crystals and molecules, whose runs had their own cutoff and k-meshes, with no correction. The electrons' responses are plain r²SCAN's. The spectrum is of independent electrons on a finer mesh, with the empty bands raised by HSE06's shift. Tauc's line is fitted where α is 100,000 to 400,000 per cm. The index is at 1550 nm, from that spectrum alone. The index leaves out the defects' absorption, below the Tauc gap or under 0.25 eV in r²SCAN. A nearly gapless cell's index can be a fifth from the others'.", "check_against_measurements": {"summary": "Against measurements on chalcogenide films and glasses, this method's mean error, and its root-mean-square error in a change, were: density 3% low and 4% (32 cases, and 1 with no value); Young's modulus 14% low and 20% (32 cases); index 7% high and 11% (18 cases); dielectric constant κ 4% high and 24% (8 cases, and 2 with no value); Tauc gap 22% low and 29% (27 cases). Over amorphous materials of all sorts, they were 1% high and 2% for 50 bond lengths, and 1% high and 13% for 53 coordination numbers. Between like materials the Tauc gap did no better than predicting no change. There were too few cases to judge dielectric constant κ. No formation energy or thermal conductivity was compared.", "properties": {"density": {"bar": "met", "least_change_taken_as_resolved": "10%"}, "Young's modulus": {"bar": "missed, with an error in a change of 20%, against a bar of 13% and 44% for predicting no change", "least_change_taken_as_resolved": "22%"}, "refractive index": {"bar": "missed, with an error in a change of 11%, against a bar of 3.5% and 22% for predicting no change", "least_change_taken_as_resolved": "13%"}, "mean bond length": {"bar": "missed, with an error in a change of 2.7% among films, against a bar of 2% and 22% for predicting no change", "least_change_taken_as_resolved": "4%"}, "mean coordination number": {"bar": "missed, with an error in a change of 13% (15% among films), against a bar of 10% and 69% for predicting no change", "least_change_taken_as_resolved": "17%"}}, "failed": {"Tauc gap, between like materials": "an error in a change of 29%, against a bar of 9% and 24% for predicting no change"}}, "atoms_in_the_cell": {"Sb": 36, "Se": 26, "Te": 38}, "density_g_per_cm3": 5.569, "youngs_modulus_gpa": 20.524, "mean_coordination": 2.7, "mean_bond_length_angstrom": 2.806, "formation_energy_ev_per_atom": -0.076, "bulk_modulus_gpa": 17.551, "shear_modulus_gpa": 7.863, "failures": [], "structure_from_the_learned_potential": {"cubic_cell_side_angstrom": 14.817, "positions_angstrom": {"Sb": [[2.902, 12.204, 13.549], [4.139, 0.62, 5.084], [5.207, 8.585, 1.278], [4.005, 2.252, 12.284], [13.398, 10.044, 2.291], [13.854, 10.408, 6.009], [4.869, 6.612, 6.811], [13.037, 9.733, 13.221], [14.625, 11.281, 9.822], [12.066, 13.287, 4.341], [12.477, 4.142, 14.157], [6.354, 14.572, 8.758], [4.644, 6.13, 11.674], [9.572, 0.804, 13.059], [1.528, 7.641, 4.229], [11.057, 12.785, 10.931], [0.591, 2.032, 0.542], [10.268, 6.655, 11.477], [6.442, 2.77, 2.783], [11.691, 12.852, 0.314], [10.405, 1.606, 2.159], [8.231, 4.421, 5.953], [7.364, 9.159, 12.499], [6.463, 12.074, 1.62], [0.955, 2.084, 6.972], [11.224, 1.49, 6.648], [13.296, 4.507, 6.728], [2.287, 13.081, 7.767], [11.358, 7.233, 5.275], [8.303, 4.488, 14.493], [0.196, 7.05, 0.569], [7.306, 3.485, 10.479], [5.795, 11.77, 6.014], [13.05, 2.656, 10.069], [4.604, 0.439, 0.33], [1.206, 7.634, 10.152]], "Se": [[3.28, 1.028, 7.674], [6.659, 14.225, 6.132], [10.148, 14.047, 6.236], [11.535, 10.537, 4.484], [2.484, 7.045, 1.875], [8.459, 2.305, 4.36], [13.298, 12.401, 12.545], [13.685, 7.07, 6.605], [14.223, 4.213, 1.386], [11.265, 10.113, 0.394], [7.91, 1.926, 0.647], [11.607, 4.433, 8.719], [0.948, 9.797, 11.62], [2.299, 14.072, 0.47], [7.542, 9.736, 0.802], [10.749, 0.582, 10.776], [0.343, 9.756, 0.17], [2.429, 5.898, 7.257], [13.502, 7.28, 2.679], [7.159, 11.062, 3.943], [11.454, 4.665, 4.852], [4.35, 3.703, 10.138], [13.091, 0.679, 8.343], [14.053, 12.943, 6.219], [5.595, 14.638, 2.657], [0.852, 10.203, 3.972]], "Te": [[4.645, 8.701, 13.261], [2.215, 13.908, 11.115], [10.659, 9.676, 11.03], [7.926, 8.889, 6.84], [7.373, 7.173, 10.403], [12.131, 1.036, 14.634], [4.688, 4.203, 14.242], [9.692, 13.573, 2.344], [6.763, 5.598, 2.032], [1.867, 6.166, 12.485], [1.917, 4.177, 5.328], [0.896, 2.955, 12.649], [3.214, 12.713, 5.033], [8.2, 2.16, 8.208], [5.584, 12.957, 13.35], [4.52, 12.249, 9.265], [9.257, 12.687, 13.114], [10.596, 4.908, 1.298], [12.758, 1.422, 4.183], [3.781, 11.001, 1.657], [3.962, 8.082, 9.645], [8.122, 6.828, 4.122], [5.429, 4.017, 5.614], [0.762, 3.732, 9.273], [9.819, 7.094, 7.731], [3.093, 2.834, 1.723], [8.137, 12.388, 9.581], [4.271, 8.493, 4.798], [9.155, 7.495, 13.943], [12.591, 9.347, 9.076], [9.127, 11.386, 7.173], [9.99, 3.71, 12.026], [14.744, 0.334, 12.141], [6.719, 1.023, 11.775], [13.003, 6.636, 12.713], [1.541, 10.159, 7.785], [14.032, 12.99, 2.029], [1.586, 1.258, 3.714]]}}, "structure_relaxed_by_dft": {"cubic_cell_side_angstrom": 14.985, "positions_angstrom": {"Sb": [[2.849, 12.554, 13.444], [4.299, 0.551, 5.084], [5.289, 8.548, 0.776], [4.188, 2.348, 12.531], [13.421, 10.288, 2.282], [14.069, 10.351, 5.944], [4.928, 6.687, 6.81], [13.129, 9.99, 13.391], [14.605, 11.243, 9.749], [12.199, 13.358, 4.41], [12.403, 4.255, 14.43], [6.538, 14.773, 8.82], [4.721, 6.348, 11.693], [9.672, 0.922, 13.307], [1.615, 7.769, 4.264], [11.217, 12.956, 11.216], [0.61, 2.273, 0.526], [10.588, 6.831, 11.492], [6.517, 2.814, 2.989], [11.704, 13.09, 0.383], [10.569, 1.679, 2.298], [8.408, 4.464, 6.126], [7.521, 9.222, 11.843], [6.519, 11.962, 1.707], [1.091, 2.095, 6.919], [11.64, 1.46, 6.732], [13.404, 4.385, 6.843], [2.313, 13.284, 7.852], [11.63, 7.215, 5.386], [8.252, 4.608, 14.789], [0.021, 7.194, 0.606], [7.447, 3.483, 10.568], [5.977, 11.91, 6.207], [13.306, 2.654, 10.205], [4.662, 0.376, 0.346], [0.854, 7.446, 10.697]], "Se": [[3.39, 1.029, 7.683], [6.909, 14.333, 6.234], [10.397, 14.283, 6.31], [11.649, 10.621, 4.429], [2.326, 7.161, 1.85], [8.558, 2.331, 4.508], [13.395, 12.638, 12.887], [13.926, 6.92, 6.683], [14.249, 4.4, 1.409], [11.327, 10.359, 0.548], [8.023, 2.047, 0.798], [11.747, 4.354, 8.859], [0.657, 9.875, 11.738], [2.285, 14.289, 0.316], [7.631, 9.574, 0.978], [10.954, 0.549, 11.077], [0.185, 9.949, 0.165], [2.475, 5.926, 7.26], [13.322, 7.641, 2.674], [7.244, 11.126, 4.102], [11.511, 4.679, 4.957], [4.437, 3.818, 10.399], [13.327, 0.59, 8.547], [14.126, 12.876, 6.313], [5.578, 14.567, 2.631], [0.86, 10.309, 3.902]], "Te": [[4.886, 9.149, 12.97], [2.293, 14.307, 11.115], [10.835, 9.726, 10.892], [8.299, 9.09, 6.706], [7.253, 7.015, 10.112], [12.219, 1.105, 14.909], [4.697, 4.33, 14.522], [9.759, 13.882, 2.489], [6.664, 5.607, 2.316], [2.019, 6.458, 13.08], [2.01, 4.233, 5.323], [1.013, 3.216, 12.877], [3.394, 12.814, 5.165], [8.514, 2.084, 8.39], [5.598, 13.099, 13.575], [4.515, 12.49, 9.394], [9.375, 12.818, 13.393], [10.563, 5.164, 1.361], [13.111, 1.178, 4.192], [3.881, 10.835, 1.641], [3.484, 8.005, 9.697], [8.321, 6.739, 4.223], [5.554, 4.026, 5.888], [0.721, 3.862, 9.218], [9.943, 7.14, 7.804], [3.136, 2.829, 1.794], [8.273, 12.55, 9.7], [4.366, 8.46, 4.674], [9.095, 7.762, 13.768], [12.748, 9.21, 8.939], [9.449, 11.521, 7.389], [9.892, 3.781, 12.403], [0.046, 0.604, 12.244], [6.813, 1.052, 11.922], [13.054, 6.712, 12.889], [1.508, 10.325, 7.826], [14.135, 13.212, 2.129], [1.765, 1.036, 3.777]]}}, "run_times": ["melt and quench on a learned NEP in LAMMPS, and an anneal on PET-MAD-S 1.6, 6 runs (100 atoms): 1,086 to 1,460 s each on 4 vCPUs (Intel Xeon).", "r²SCAN+rVV10 relaxation in VASP, 6 runs (100 atoms): 1,016 to 2,096 s each on 16 vCPUs (AMD EPYC).", "a step, with no result, 4 runs: 74 to 11,885 s each on 16 vCPUs (AMD EPYC, Intel Xeon).", "r²SCAN+rVV10 elastic constants in VASP, 6 runs (100 atoms): 1,155 to 2,481 s each on 16 vCPUs (AMD EPYC, Intel Xeon).", "HSE06 levels in VASP, 4 runs (100 atoms): 161 to 222 s each on 16 vCPUs (AMD EPYC, Intel Xeon).", "r²SCAN optical spectrum in VASP, 4 runs (100 atoms): 667 to 1,176 s each on 16 vCPUs (AMD EPYC, Intel Xeon)."]}